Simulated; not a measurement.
{"formula": "K3TlF4", "space_group": "Amm2", "property": "spin–orbit splittings at the band edges", "method": {"name": "r²SCAN with spin–orbit coupling", "program": "dft", "known_error": "In our tests on 11 semiconductors with no atom heavier than tellurium, r²SCAN's split-off energies were typically 5% under the measured ones (in Carrier and Wei, arXiv:cond-mat/0403409), while its gaps are usually too narrow, and its spin splittings have had only one test against measurement (Sakano et al., arXiv:1205.3005)."}, "notes": ["The bands, and so the gap, were made self-consistent with spin–orbit coupling, with no atom moved.", "Coordinates of k are in the reciprocal axes of the conventional cell.", "The remaining notes are on the crystal's structure and ground state.", "Without spin–orbit coupling, the gap in r²SCAN of a halide of Tl or Pb is typically about 10% too narrow.", "With spin–orbit coupling a gap in r²SCAN is usually too narrow, so it needn't be nearer the real one than the gap without."], "structure": {"cell": {"a": 5.379, "b": 7.663, "c": 7.616}, "sites": [["K", "2a", 0, 0, 0], ["K", "4e", 0.5, 0.2477, 0.247], ["Tl", "2a", 0, 0, 0.5114], ["F", "2b", 0.5, 0, 0.4943], ["F", "2b", 0.5, 0, 0.9939], ["F", "4d", 0, 0.228, 0.2675]], "relaxed_in": "r²SCAN", "starting_structure": "a calculated one from the Open Quantum Materials Database"}, "values": {"r²SCAN_gap_without_the_coupling_eV": 4.02, "r²SCAN_gap_with_the_coupling_eV": 3.6, "valence_top_at": "zone-boundary point k = (0.5, 1, 0)", "conduction_bottom_at": "near k = (0.5, 0.92, 0)", "valence_spin_splitting_meV": 0, "valence_spin_splitting_coefficient_α_eV_Å": 0.13, "conduction_spin_splitting_meV": 54, "conduction_spin_splitting_coefficient_α_eV_Å": 0.41}, "ground_state": {"method": "r²SCAN", "program": "dft", "energy_above_hull_meV_per_atom": 17, "magnetic_order": "none"}, "notes_on_the_results": {"notes": ["Without the coupling, the conduction edge at the zone-boundary point k = (0, 0.5, 0.5) has three levels within 1.59 eV. With it, the second pair of levels there lies 1.48 eV higher than the first, and the third 2.01 eV higher. The closest fit to one threefold level has a split-off energy of 920 meV. That doesn't count as a value, since levels so far apart may be unrelated, and fit by chance.", "Without the coupling, the valence edge isn't a threefold level that lies clear of the other bands, so it gets no split-off energy.", "Spins at the valence edge: the band's two branches lie within 1 meV of each other. Near the zone-boundary point k = (0.5, 1, 0) they part by 2αk, with a linear coefficient α of 0.13 eV Å across [0 0 1] and next to nothing along it. The spins circle round the point at right angles to k, in Rashba's pattern. Their component along any one axis makes up at most 51% of their squared length, with each direction of k weighted by its splitting squared. Rashba's pattern makes up 100% of the spins' squared length, with the same weights.", "Spins at the conduction edge: the band's two branches lie 54 meV apart. The edge lies 0.068 Å⁻¹ from the zone-boundary point k = (0.5, 1, 0), where time reversal makes them meet, and 15 meV lower than the band there. Near that point they part by 2αk, with a linear coefficient α of 0.41 eV Å across [0 0 1] and next to nothing along it. The spins circle round the point at right angles to k, in Rashba's pattern. Their component along any one axis makes up at most 52% of their squared length, with each direction of k weighted by its splitting squared. Rashba's pattern makes up 100% of the spins' squared length, with the same weights.", "The remaining notes are on the crystal's structure and ground state.", "The crystal's relaxation began in space group Pm with 8 atoms in the primitive cell, and ended within 0.03 Å of the higher symmetry of space group Amm2."]}, "run_times": {"this_property": ["r²SCAN+SOC single point with band energies (8 atoms, 54 k-points, with a search for the band edges over many further k-points): 31 s on 16 vCPUs (Intel Xeon)."]}}